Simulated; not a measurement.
{"film": "amorphous InGaZnO₄ (cooled at 3 K/ps)", "defect": "one H in an oxygen vacancy", "method": "Plane-wave PAW DFT in VASP 6.6.1, with the potentials In_d, Ga_d_GW, Zn, O and H, at 450 eV, in a periodic amorphous cell of about 72 metal atoms, made self-consistent at the one k-point (¼, ¼, ¼). Each run begins with a rough one in PBEsol, which in a charged cell gives a BRMIX warning, as it starts from neutral atoms. Every run is a single point at a structure that r²SCAN relaxed in our DFT code, in a cell that a learned potential had quenched. A defect's structure is a minimum from a search about one site. It needn't be the lowest there, nor its charge the stable one. The cell has one defect for about 100 O, and a uniform background cancels any charge. Its O are matched to the perfect film's by the least movement, which also names any vacant site, and a distance from the defect is from the nearest of that site and its H. r²SCAN and LAK are meta-GGAs, and HSE06 is a screened hybrid. A hyperfine coupling, as ESR or ENDOR sees it, is between the cell's one unpaired electron and a nucleus, with the atoms at rest, scalar relativity and no spin–orbit coupling. It has an isotropic (Fermi contact) part and a dipolar one, and its principal values include both. The core's polarisation is included for O, and left out for the metals. The nuclear g-factors are 5.586 for ¹H, −0.758 for ¹⁷O, 1.231 for ¹¹⁵In, 1.344 for ⁶⁹Ga and 0.350 for ⁶⁷Zn, from PySCF's table. An atom's spin is that within its own sphere, so the atoms' spins add up to less than one, and H's small sphere holds only about 37% of a neutral H atom's. The spread is the share of the atoms over which the spin lies, by the participation ratio of their spins' sizes. The pattern's standard deviation is that in field of all the ESR lines together, resolved splittings included, from the couplings of all the cell's In, Ga and H, taken as those isotopes, over all directions, at a g of 2 and in a much greater field. It isn't one line's width, and where one nucleus gives most of it, ESR may see separate lines. In, Ga and Zn count as bonded to O within 2.65, 2.35 and 2.5 Å, and to H within 2.45, 2.2 and 2.25, and H to O within 1.3.", "film's_making": "The film is modelled by 8 cubic, periodic and stoichiometric cells of 168 atoms, with no surface and no hydrogen of their own. A learned potential cooled each from a melt, at 3 K/ps from 1,900 to 700 K, at no pressure. r²SCAN relaxed the cells to zero pressure, though a cube keeps a shear stress of about 1 GPa, and aged them: it put a vacancy (neutral, and +2) or a proton at each O, or a hydride beside each metal atom, relaxed, undid that and relaxed again, and kept any form that was over 0.04 eV lower with no O–O or metal–metal bond. A wider search can still find lower ones. A sputtered or ALD film isn't made so, and its structure may differ.", "known_errors": "Such a form is almost never the stable one, and many sites have none. Of about 2,100, 99% lay over the mean of the two neighbouring charges in HSE06, and a neutral H atom by 1.7 to 3.2 eV. In eight small radicals in r²SCAN, each element's largest principal values were on average within 3% of those of PySCF with all electrons. In another, whose spin lies in a p orbital of O, r²SCAN's isotropic part there was 50% too large, and HSE06's 4%. At a Zn with spin in its d shell, the core's term that is left out can exceed the isotropic coupling. In six defects' cells in r²SCAN, four k-points moved the largest isotropic coupling by at most 3%, though in three the gap closed, so a larger cell, which wasn't tried, might not hold the electron so. LAK's and HSE06's values are at r²SCAN's structure, and would differ at their own. No second code has repeated a film.", "lab_check": "Against the largest principal values at ten nuclei, of interstitial Zn in ZnSe, H in CaF₂, muonium in MgO and the radicals ZnH, GaO and InO, HSE06's median miss was 5%, with eight within 30%, which passes our bars of 15% and three quarters. r²SCAN's was 5%, and LAK's 6%. But the only Ga and In among them, in GaO and InO, were 46 and 68% too small in HSE06, 30 and 44% in r²SCAN, and 10 and 12% in LAK. We found no measured coupling of a vacancy, or in a film.", "series": "Hyperfine couplings: single H atoms in oxygen vacancies in amorphous InGaZnO₄ (cooled at 3 K/ps)", "cell": {"name": "cell 5, site 112", "atoms_with_no_defect": "In24 Ga24 Zn24 O96", "side_Å": 12.88, "film's_density_g/cm³": 5.88}, "charge": "0", "hydrogen_is": "H on metal", "metals_about_the_vacant_site_in_the_perfect_film": "In2GaZn", "atoms_within_4_Å_of_the_defect_or_described_below,_by_their_numbers_in_this_cell,_xyz_in_Å": "the vacant site: -0.51 0.39 -0.20; H 167: 0.00 0.00 0.00; In 1: -0.09 1.69 0.67; Zn 62: 0.90 -1.44 0.19; Ga 41: 0.12 1.07 -2.30; In 2: -2.68 -0.27 0.50; O 104: 1.44 -0.38 -1.93; O 112: 0.86 2.44 -1.13; O 117: -1.54 2.06 -2.05; O 94: 0.04 -2.29 1.75; O 85: -0.95 0.51 2.75; O 97: 0.08 -2.73 -1.13; O 80: -1.69 2.78 1.19; O 165: -0.90 -0.48 -3.11; O 130: 1.37 2.00 2.04; Ga 38: 0.40 -1.75 -2.71; O 141: 2.64 -1.72 0.80; O 95: -4.02 0.37 -0.91; Ga 34: -3.39 1.70 -1.98; Ga 31: 0.76 0.97 3.42; In 6: -1.33 -1.61 3.17; O 90: -3.17 -2.39 -0.54; Zn 53: 2.13 -1.83 2.67; Ga 30: -1.65 -3.41 -0.90; Zn 65: -2.37 1.94 2.85; In 3: -0.85 4.04 -1.65; Zn 68: 3.35 -0.31 -2.09; O 98: -3.87 1.24 1.74; In 14: -5.17 -0.18 2.72; O 143: -3.48 -1.50 2.06", "about_this_form": ["In r²SCAN this form's highest filled level lies over the conduction edge or within 0.3 eV of it, so in a larger cell the band may take its electrons."], "electrons": "one more than O²⁻, OH⁻, H⁻ and H₂ need", "spin's_spread": {"r²SCAN": 0.025, "LAK": 0.023, "HSE06": 0.02}, "atom_with_the_most_spin_in_its_sphere": {"r²SCAN": "In 2", "LAK": "In 2", "HSE06": "In 2"}, "nuclei,_which_are_any_H_and_the_atoms_with_the_most_spin_or_contact_density": [{"nucleus": "¹H of atom 167", "neighbours_(and_how_many_O_each_metal_has)": "Zn at 1.70 Å (4 O), In at 1.82 Å (4 O); nearest O at 2.44 and 2.82 Å", "spin_in_s,_p_and_d": {"r²SCAN": "0.026 0.001 0.000", "LAK": "0.026 0.001 0.000", "HSE06": "0.024 0.001 0.000"}, "isotropic_coupling_MHz": {"r²SCAN": 106, "LAK": 106, "HSE06": 97}, "principal_values_MHz": {"r²SCAN": [101, 102, 114], "LAK": [101, 102, 115], "HSE06": [92, 92, 106]}}, {"nucleus": "¹¹⁵In of atom 2", "neighbours": "O at 2.05, 2.14, 2.29 and 2.41 Å; nearest metal Ga at 3.03 Å", "from_the_defect_Å": 2.38, "in_the_perfect_film": "O at 2.09, 2.14, 2.19, 2.19, 2.29 and 2.32 Å; nearest metal Zn at 2.93 Å", "moved_from_there_Å": 0.7, "spin_in_s,_p_and_d": {"r²SCAN": "0.223 0.108 -0.006", "LAK": "0.237 0.115 -0.011", "HSE06": "0.258 0.105 -0.002"}, "isotropic_coupling_MHz": {"r²SCAN": 7256, "LAK": 7766, "HSE06": 7454}, "principal_values_MHz": {"r²SCAN": [7154, 7156, 7457], "LAK": [7651, 7654, 7993], "HSE06": [7346, 7352, 7664]}}, {"nucleus": "¹⁷O of atom 95", "neighbours_(and_how_many_O_each_metal_has)": "Ga at 1.81 Å (4 O), Zn at 1.97 Å (5 O), In at 2.05 Å (4 O)", "from_the_defect_Å": 3.57, "in_the_perfect_film": "Ga at 1.81 Å (4 O), Zn at 1.99 Å (4 O), In at 2.09 Å (6 O)", "moved_from_there_Å": 0.3, "spin_in_s,_p_and_d": {"r²SCAN": "0.006 0.057 0.000", "LAK": "0.006 0.061 0.000", "HSE06": "0.007 0.058 0.000"}, "isotropic_coupling_MHz": {"r²SCAN": -53.1, "LAK": -51.2, "HSE06": -54.4}, "principal_values_MHz": {"r²SCAN": [-41.4, -41.7, -76.0], "LAK": [-39.8, -40.1, -73.8], "HSE06": [-42.3, -42.6, -78.2]}}, {"nucleus": "¹⁷O of atom 143", "neighbours_(and_how_many_O_each_metal_has)": "Ga at 1.97 Å (5 O), In at 2.14 Å (4 O), In at 2.24 Å (6 O), In at 2.42 Å (5 O)", "from_the_defect_Å": 4.18, "in_the_perfect_film": "Ga at 1.98 Å (5 O), In at 2.14 Å (6 O), In at 2.34 Å (6 O), In at 2.34 Å (5 O)", "moved_from_there_Å": 0.27, "spin_in_s,_p_and_d": {"r²SCAN": "0.005 0.044 0.000", "LAK": "0.004 0.045 0.000", "HSE06": "0.005 0.046 0.000"}, "isotropic_coupling_MHz": {"r²SCAN": -44.5, "LAK": -41.8, "HSE06": -46.0}, "principal_values_MHz": {"r²SCAN": [-35.6, -35.7, -62.1], "LAK": [-33.3, -33.5, -58.6], "HSE06": [-36.5, -36.5, -65.0]}}, {"nucleus": "⁶⁷Zn of atom 62", "neighbours": "O at 1.87, 1.98, 2.02 and 2.43 Å; H at 1.70 Å; nearest metal Zn at 2.80 Å", "from_the_defect_Å": 1.7, "in_the_perfect_film": "O at 1.96, 2.02, 2.03, 2.10 and 2.30 Å; nearest metal Zn at 2.76 Å", "moved_from_there_Å": 0.39, "spin_in_s,_p_and_d": {"r²SCAN": "0.005 0.008 0.005", "LAK": "0.005 0.009 0.005", "HSE06": "0.005 0.008 0.004"}, "isotropic_coupling_MHz": {"r²SCAN": 23.1, "LAK": 23.6, "HSE06": 23.6}, "principal_values_MHz": {"r²SCAN": [20.7, 21.4, 27.2], "LAK": [21.2, 21.8, 27.9], "HSE06": [21.4, 22.0, 27.4]}}, {"nucleus": "¹¹⁵In of atom 1", "neighbours": "O at 2.01, 2.03, 2.17 and 2.54 Å; H at 1.82 Å; nearest metal Ga at 2.97 Å", "from_the_defect_Å": 1.62, "in_the_perfect_film": "O at 2.02, 2.04, 2.12, 2.20 and 2.26 Å; nearest metal In at 3.05 Å", "moved_from_there_Å": 0.75, "spin_in_s,_p_and_d": {"r²SCAN": "-0.002 0.001 0.008", "LAK": "-0.003 -0.001 0.008", "HSE06": "-0.002 0.001 0.008"}, "isotropic_coupling_MHz": {"r²SCAN": -52.7, "LAK": -80.4, "HSE06": -60.9}, "principal_values_MHz": {"r²SCAN": [-37.2, -60.2, -60.8], "LAK": [-64.4, -87.6, -89.2], "HSE06": [-45.6, -67.7, -69.3]}}, {"nucleus": "¹¹⁵In of atom 14", "neighbours": "O at 2.16, 2.16, 2.17, 2.22, 2.22 and 2.24 Å; nearest metal Ga at 3.05 Å", "from_the_defect_Å": 5.52, "in_the_perfect_film": "O at 2.09, 2.12, 2.22, 2.23, 2.24 and 2.34 Å; nearest metal Ga at 3.06 Å", "moved_from_there_Å": 0.06, "spin_in_s,_p_and_d": {"r²SCAN": "0.003 0.000 0.000", "LAK": "0.002 0.000 0.000", "HSE06": "0.003 0.000 0.000"}, "isotropic_coupling_MHz": {"r²SCAN": 95.0, "LAK": 64.1, "HSE06": 81.8}, "principal_values_MHz": {"r²SCAN": [94.5, 94.7, 96.0], "LAK": [63.6, 63.9, 64.9], "HSE06": [81.2, 81.3, 82.9]}}], "ESR_pattern's_standard_deviation_mT": {"whole": {"r²SCAN": 744.8, "LAK": 797.1, "HSE06": 765.1}, "without_the_nucleus_that_adds_most": {"r²SCAN": 13.0, "LAK": 11.5, "HSE06": 11.4}}, "run_times": ["r²SCAN single point with spin, and hyperfine couplings, in VASP (168 atoms): 2,584 s on 16 vCPUs (AMD EPYC).", "LAK single point with spin, and hyperfine couplings, in VASP (168 atoms): 2,527 s on 16 vCPUs (AMD EPYC).", "HSE06 single point with spin, and hyperfine couplings, in VASP (168 atoms): 4,356 s on 32 vCPUs (AMD EPYC)."]}